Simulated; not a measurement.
{"formula": "Pb3BiV3O12", "space_group": "Cc", "property": "relaxed structure and ground state", "method": {"name": "vdW-DF3-opt2", "program": "VASP 6.6.1", "in_general": "The crystal is relaxed with density functional theory in VASP, a plane-wave PAW code, using vdW-DF3-opt2, a nonlocal van der Waals functional, with spin. DFT starts from a learned potential's guess (PET-MAD or PET-OMat) where that lies near the starting structure, and from the starting structure too where the guess goes far. A few collinear magnetic orders are tried wherever a moment survives, and the relaxation keeps the starting symmetry unless such an order lowers it. All this is at 0 K, for perfectly ordered crystals, without zero-point energy, spin–orbit coupling or a Hubbard U. VASP gives the energies, forces and stresses, and our own optimiser moves the atoms and the cell, with the stress corrected for the finite cutoff.", "caveats": ["Spin–orbit coupling, which is left out, may narrow this gap. In our tests on 266 insulators with bismuth, pooled over methods from PBE and r²SCAN to hybrids and G₀W₀, it took 0.45 eV off the gap in the median, and up to 1.7.", "The real crystal is cubic, with Pb and Bi mixed on one site. This is an ordered model of it."]}, "values": {"volume_Å3_per_atom": 16.46, "density_g_per_cm3": 6.24, "formation_energy_eV_per_atom": -2.077, "band_gap_eV": 2.57, "least_direct_gap_eV": 2.69, "magnetic_order": "none"}, "structure": {"cell": {"a": 10.78, "b": 15.239, "c": 9.332, "beta": 125.29}, "sites": [["Pb", "4a", 0, -0.0013, 0], ["Pb", "4a", 0.079, 0.425, 0.35], ["Pb", "4a", 0.0995, 0.2509, 0.6938], ["Bi", "4a", 0.3341, 0.1668, 0.3491], ["V", "4a", 0.2518, 0.3718, 0.1028], ["V", "4a", 0.3125, 0.0629, 0.973], ["V", "4a", 0.4422, 0.3104, 0.7191], ["O", "4a", 0.0537, 0.1179, 0.195], ["O", "4a", 0.0675, 0.346, 0.9253], ["O", "4a", 0.1459, 0.0799, 0.7742], ["O", "4a", 0.2516, 0.3303, 0.5758], ["O", "4a", 0.258, 0.4047, 0.2814], ["O", "4a", 0.2817, 0.0764, 0.1352], ["O", "4a", 0.3126, 0.4571, 0.0398], ["O", "4a", 0.3623, 0.2788, 0.1597], ["O", "4a", 0.382, 0.0426, 0.493], ["O", "4a", 0.4435, 0.1346, 0.9961], ["O", "4a", 0.4753, 0.2057, 0.6764], ["O", "4a", 0.4893, 0.3225, 0.9273]], "relaxed_in": "vdW-DF3-opt2", "starting_structure": "a calculated one from the Materials Project", "before_relaxation": {"space_group": "Cc", "cell": {"a": 11.003, "b": 15.57, "c": 9.503, "beta": 125.3}, "sites": [["Pb", "4a", 0, 0.0002, 0], ["Pb", "4a", 0.0864, 0.4191, 0.3472], ["Pb", "4a", 0.0964, 0.2487, 0.6815], ["Bi", "4a", 0.3428, 0.1626, 0.3451], ["V", "4a", 0.2538, 0.3735, 0.096], ["V", "4a", 0.3171, 0.0626, 0.9686], ["V", "4a", 0.4443, 0.3114, 0.7163], ["O", "4a", 0.055, 0.116, 0.1949], ["O", "4a", 0.0702, 0.3467, 0.9161], ["O", "4a", 0.1553, 0.0787, 0.7672], ["O", "4a", 0.2532, 0.3279, 0.5711], ["O", "4a", 0.2575, 0.405, 0.2728], ["O", "4a", 0.2792, 0.0784, 0.1244], ["O", "4a", 0.314, 0.4598, 0.0364], ["O", "4a", 0.3662, 0.2824, 0.1552], ["O", "4a", 0.3874, 0.0427, 0.491], ["O", "4a", 0.4486, 0.1339, 0.9962], ["O", "4a", 0.4806, 0.208, 0.675], ["O", "4a", 0.4862, 0.3248, 0.9222]]}}, "notes_on_the_results": {"notes": ["Relaxed Pb₃BiV₃O₁₂: space group Cc, 38 atoms in the primitive cell, 16.46 Å³ per atom, 6.24 g/cm³", "Neighbours: Pb1, Pb2 and Pb3 have 6 O at 2.33 to 2.79 Å. Bi has 6 O (3 at 2.19 to 2.21 and 3 at 2.57 to 2.60 Å). V1, V2 and V3 have 4 O at 1.70 to 1.74 Å [VO₄ tetrahedron, angles 107 to 113°]. O1, O8 and O11 have 1 V at 1.73 Å, 1 Pb at 2.39 to 2.43 Å and 1 Bi at 2.57 to 2.60 Å. O2, O6 and O9 have 1 V at 1.74 Å, 1 Bi at 2.19 to 2.21 Å (V–O–Bi 141 to 143°) and 1 Pb at 2.77 to 2.79 Å. O3, O5 and O10 have 1 V at 1.70 Å and 2 Pb at 2.38 to 2.68 Å. O4, O7 and O12 have 1 V at 1.70 to 1.71 Å and 2 Pb (1 at 2.33 to 2.34 and 1 at 2.73 to 2.76 Å). The shortest Pb–V distance is 3.65 Å and Bi–V 3.66 Å.", "Formation energy: −2.077 eV per atom, from fcc Pb (space group Fm-3m), rhombohedral Bi (space group R-3m), bcc V (space group Im-3m) and O₂ molecules.", "Magnetism: no moments survive from a start with parallel spins.", "Band gap (vdW-DF3-opt2): 2.57 eV, indirect, from the zone-boundary point k = (1, 0, −0.5) to a point near k = (0.09, 0, 0.36). The least direct gap is 2.69 eV, at a point near k = (0.01, 1, −0.41). Spin–orbit coupling, which is left out, may narrow this gap. In our tests on 266 insulators with bismuth, pooled over methods from PBE and r²SCAN to hybrids and G₀W₀, it took 0.45 eV off the gap in the median, and up to 1.7. Here k is in the reciprocal axes of the conventional cell."]}, "run_times": {"this_calculation": ["The learned potential PET-OMat, first guess at the structure, which DFT may not use (38 atoms): 11 s on 4 vCPUs (AMD EPYC).", "VASP, vdW-DF3-opt2 single point, 2 runs (38 atoms): 5.4 min (8 k-points, spin-polarised, light settings) and 11 min (36 k-points) on 32 vCPUs (AMD EPYC).", "The learned potential PET-OMat, finite-difference Hessian to precondition DFT's relaxation (38 atoms): 19 s on 4 vCPUs (AMD EPYC).", "VASP, vdW-DF3-opt2 relaxation (38 atoms, 8 k-points, 5 steps): 11 min on 32 vCPUs (Intel Xeon).", "VASP, vdW-DF3-opt2 single point with band energies (38 atoms, 3×3×3 k-mesh, bands at 107 k-points): 49 min on 32 vCPUs (AMD EPYC).", "Together these used 41 vCPU-hours."]}}